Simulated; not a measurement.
{"material": "amorphous SiO₂/largely crystalline HfO₂ with an oxide layer of 75% Dy and 25% Sn", "family": "dipole layers between amorphous silica and largely crystalline hafnia", "design": {"dopant": "Dy", "codopant": "Sn", "share": 25}, "added_cations_1e14_per_cm2": {"Dy": 5.44, "Sn": 1.81}, "method": "Learned potentials made this structure. NEP89 quenched the two films, and PET-MAD relaxed them, and then, with every mass set to 25 u, melted the middle of the stack at 5000 K, held it at 3200 K for 4.5 ps, cooled it to 1400 K in 9 ps and then to 100 K, and relaxed it. r²SCAN in our DFT code at 500 eV (PAW, Γ point, dipole correction) then relaxed it for up to 12 steps, towards 0.12 eV/Å. Atoms tagged 0 stayed where the potentials put them, and those tagged 2 moved as one body. The undoped stacks' and crystalline oxides' values were calculated beforehand in our DFT code, with the same PAW files. A threshold shift is the vacuum step of a blank, which is the same stack with a layer of HfO₂, less this stack's. The learned potential is poor for open 4f shells, so it melted Y in place of Dy, and only the DFT relaxation tells the two apart. There Dy is trivalent, with its 4f electrons held in the core, so their levels are left out of the gap.", "check_against_measurements": "This method missed its check: for six elements, differences between mean shifts were 0.32 V off, where 0.25 was allowed and predicting no change gives 0.44. That supports a large change's direction, and not its size. The other quantities are unchecked. Measured with Dy alone, in other stacks: about −0.25 V from a 1 nm cap, of which an unknown share reached the interface (Van Elshocht et al., Journal of Vacuum Science and Technology B 27, 209, 2009). No measured shift was compared for Sn.", "limits": "There is no silicon channel, gate metal or fixed charge, and the layer was put at the interface by hand. The potentials have no explicit long-range electrostatics. PET-MAD's energies favour large dipoles more than r²SCAN's do, so it probably exaggerates differences between layers. The slab's free faces can set its gap. The melt's height is fixed by an assumed volume for each oxide, which the added thickness mostly repeats.", "note": "This is one small glass. Its step scatters from glass to glass by 0.6 to 1.2 V, depending on the layer, so only the mean of many is a prediction. A state's shares are as our DFT code divides it among the atoms, and another division would give other shares.", "caution": "Some of these results are doubtful; see the notes after them.", "zero_of_the_shifts": "The blank only adds HfO₂ to HfO₂, which should shift nothing, yet its vacuum step lies 0.26 ± 0.05 V from that of the stack with no layer, for an unknown cause. So the zero of these shifts is unsure by about that much, and those from the blank were mostly more negative than the measured ones. This layer's mean shift is negative from the blank and positive from the stack with no layer, so the calculation doesn't show which way it moves a threshold.", "threshold_shift_of_all_cells_V": {"mean": -0.245, "standard_error": 0.073, "cells": 123, "mean_from_the_stack_with_no_layer": 0.01}, "r2SCAN": {"vacuum_step_hafnia_less_silica_eV": -1.993, "slab_gap_eV": 3.565, "highest_filled_state_shares": {"O": 0.95, "Si": 0.03, "Hf": 0.0, "Sn": 0.0, "Dy": 0.02}, "lowest_empty_state_shares": {"O": 0.52, "Si": 0.01, "Hf": 0.3, "Sn": 0.14, "Dy": 0.02}, "threshold_shift_V": 1.219, "largest_force_left_eV_per_angstrom": 0.11, "dopants": {"Dy": {"effective_coordination_number": 5.12, "oxygen_bond_angstrom": 2.262, "share_of_its_oxygens_on_Si": 0.65, "share_of_its_oxygens_on_Hf": 0.35}, "Sn": {"effective_coordination_number": 4.62, "oxygen_bond_angstrom": 2.012, "share_of_its_oxygens_on_Si": 0.3, "share_of_its_oxygens_on_Hf": 0.6}}, "Si_O_Si_bridges": 40, "oxygens_on_one_Si": 16, "O_O_bonds": 0}, "structure_from_the_learned_potentials": {"cell_angstrom": [10.5, 10.5, 29.0], "elements": "O O O O O O Si O O O O Si O Si O O O O O O Si Si O O O Si O O Si Si O O Si O O O Si Si O O O Si O Si O Si O O O O O Si Si Si O O Si Si O Si O Si O Si O O O Si O O O Si O O O Hf O O O Hf Hf Hf O O O Hf Hf O O O O O O O O O O O Hf O O Hf O Hf O Hf O O Hf Hf O O Hf O O Hf Hf Hf O O O O O Hf Hf Hf O O O O O O Hf O O O Hf Hf O O Hf Hf O O O Sn O O Dy Sn O O Dy Dy O O Dy Dy O O O O Dy O O", "tags": "100011010110110101000100011010111101001101001011100110001101101100100010121122221211212212122221111112212112212121122112222121111212211211122212111111111111111111111", "positions_angstrom": [[10.409, 5.343, 12.89], [0.661, 9.747, 8.103], [6.392, 0.08, 5.838], [7.056, 6.276, 7.728], [6.083, 7.674, 13.598], [6.8, 4.232, 9.733], [3.548, 4.322, 8.35], [4.406, 0.829, 16.392], [1.014, 5.761, 5.48], [1.771, 9.382, 10.576], [7.048, 10.09, 13.037], [2.032, 4.522, 5.779], [4.369, 5.885, 12.238], [6.528, 9.752, 9.859], [0.21, 8.219, 5.985], [8.838, 2.14, 9.392], [8.786, 9.761, 6.828], [3.527, 5.364, 9.622], [6.623, 9.384, 8.253], [3.448, 2.837, 8.997], [7.683, 5.137, 8.659], [6.073, 8.909, 12.519], [4.848, 4.446, 7.381], [6.923, 8.059, 5.903], [3.56, 4.6, 5.127], [10.189, 6.271, 9.449], [6.38, 8.507, 10.941], [0.083, 6.417, 7.892], [1.538, 10.347, 9.317], [8.781, 2.547, 7.853], [0.382, 8.437, 12.632], [2.286, 4.476, 11.902], [5.405, 1.684, 15.464], [6.028, 1.639, 18.204], [0.452, 0.403, 5.725], [0.155, 3.016, 11.729], [10.4, 6.648, 6.282], [6.131, 1.59, 6.406], [0.514, 5.115, 10.219], [9.9, 9.898, 14.555], [1.228, 3.154, 5.33], [0.656, 4.523, 11.738], [7.602, 1.926, 6.965], [0.953, 1.858, 6.291], [10.492, 7.654, 10.182], [5.069, 4.354, 5.774], [8.64, 5.97, 9.648], [5.447, 0.349, 10.26], [7.543, 2.193, 11.545], [2.431, 1.623, 6.901], [10.278, 2.245, 7.345], [0.728, 1.526, 11.485], [8.52, 1.233, 10.678], [3.51, 1.493, 8.093], [5.62, 2.829, 5.454], [5.017, 1.381, 7.559], [0.002, 8.444, 14.222], [6.629, 3.582, 11.258], [8.871, 6.285, 5.795], [3.185, 5.645, 11.193], [0.869, 1.206, 9.883], [7.275, 6.494, 6.136], [6.981, 4.511, 12.536], [1.086, 8.104, 11.254], [2.263, 4.556, 7.391], [8.531, 4.134, 7.721], [8.035, 10.322, 10.147], [10.399, 9.663, 6.658], [6.222, 5.468, 5.382], [3.064, 0.186, 8.902], [2.316, 7.043, 11.481], [7.186, 9.444, 6.717], [9.227, 1.489, 17.942], [4.139, 10.378, 23.86], [4.116, 6.954, 20.203], [9.614, 7.986, 19.772], [9.375, 2.731, 21.859], [7.635, 7.938, 23.815], [7.641, 10.38, 23.863], [5.886, 3.979, 23.443], [5.99, 2.968, 19.752], [7.638, 1.32, 22.338], [3.422, 9.109, 18.516], [7.675, 1.616, 20.209], [4.136, 2.685, 23.81], [0.377, 0.297, 18.522], [4.141, 6.565, 22.337], [9.388, 0.201, 22.049], [2.315, 1.345, 18.412], [4.136, 5.128, 23.868], [0.83, 9.221, 19.766], [2.381, 2.725, 21.858], [0.641, 5.125, 23.873], [9.383, 7.979, 21.857], [5.89, 0.202, 22.046], [7.72, 4.268, 20.088], [7.636, 7.076, 20.107], [4.204, 8.342, 15.775], [2.413, 3.014, 19.572], [7.278, 9.253, 16.656], [4.536, 5.776, 15.177], [5.891, 9.23, 23.435], [5.884, 2.728, 21.855], [5.787, 7.912, 19.656], [7.636, 5.13, 23.872], [9.294, 2.856, 19.693], [8.779, 3.338, 14.784], [0.631, 2.683, 23.813], [9.385, 3.98, 23.447], [7.51, 0.154, 17.926], [5.89, 5.449, 22.053], [4.231, 1.502, 20.179], [7.638, 6.568, 22.343], [2.003, 6.941, 17.854], [4.228, 3.971, 19.521], [2.392, 9.227, 23.436], [0.642, 6.562, 22.34], [7.643, 3.352, 16.414], [7.071, 1.371, 15.761], [2.397, 7.974, 21.851], [7.631, 2.687, 23.816], [4.145, 7.936, 23.808], [9.389, 5.453, 22.06], [2.329, 7.847, 19.732], [4.138, 1.316, 22.335], [0.646, 5.273, 17.858], [0.709, 6.697, 20.231], [4.477, 9.351, 12.643], [0.428, 1.535, 20.193], [0.646, 7.933, 23.807], [8.995, 9.65, 18.919], [2.39, 5.447, 22.05], [9.389, 9.232, 23.44], [5.941, 9.757, 19.064], [5.524, 3.321, 15.811], [0.639, 10.374, 23.866], [7.747, 5.585, 18.516], [4.24, 0.493, 18.389], [6.008, 6.751, 18.012], [2.386, 0.199, 22.047], [0.637, 1.315, 22.34], [2.387, 3.979, 23.443], [6.385, 4.158, 17.988], [5.891, 7.978, 21.851], [7.699, 5.448, 16.013], [9.436, 5.309, 14.64], [1.064, 9.806, 17.0], [9.495, 6.658, 18.261], [3.751, 7.498, 13.708], [2.441, 8.517, 16.574], [0.364, 5.128, 15.979], [5.019, 1.788, 13.913], [4.403, 4.901, 17.215], [6.446, 7.518, 15.726], [1.536, 8.028, 14.816], [9.04, 4.049, 17.877], [5.139, 4.238, 13.571], [8.492, 0.808, 13.884], [9.364, 7.323, 14.619], [0.568, 3.999, 19.553], [5.087, 3.12, 11.529], [9.716, 0.818, 11.792], [4.246, 1.016, 11.926], [2.384, 4.174, 17.794], [2.064, 1.204, 12.255]]}, "structure_after_r2SCAN": {"cell_angstrom": [10.5, 10.5, 29.0], "elements": "O O O O O O Si O O O O Si O Si O O O O O O Si Si O O O Si O O Si Si O O Si O O O Si Si O O O Si O Si O Si O O O O O Si Si Si O O Si Si O Si O Si O Si O O O Si O O O Si O O O Hf O O O Hf Hf Hf O O O Hf Hf O O O O O O O O O O O Hf O O Hf O Hf O Hf O O Hf Hf O O Hf O O Hf Hf Hf O O O O O Hf Hf Hf O O O O O O Hf O O O Hf Hf O O Hf Hf O O O Sn O O Dy Sn O O Dy Dy O O Dy Dy O O O O Dy O O", "tags": "100011010110110101000100011010111101001101001011100110001101101100100010121122221211212212122221111112212112212121122112222121111212211211122212111111111111111111111", "positions_angstrom": [[10.454, 5.446, 12.751], [0.661, 9.747, 8.103], [6.392, 0.08, 5.838], [7.056, 6.276, 7.728], [6.193, 7.715, 13.448], [6.802, 4.208, 9.691], [3.548, 4.322, 8.35], [4.611, 0.938, 16.237], [1.014, 5.761, 5.48], [1.762, 9.392, 10.542], [7.202, 10.128, 12.993], [2.032, 4.522, 5.779], [4.44, 5.931, 12.153], [6.569, 9.799, 9.818], [0.21, 8.219, 5.985], [8.869, 2.184, 9.4], [8.786, 9.761, 6.828], [3.547, 5.4, 9.581], [6.623, 9.384, 8.253], [3.448, 2.837, 8.997], [7.683, 5.137, 8.659], [6.188, 8.998, 12.446], [4.848, 4.446, 7.381], [6.923, 8.059, 5.903], [3.56, 4.6, 5.127], [10.196, 6.232, 9.435], [6.436, 8.562, 10.886], [0.083, 6.417, 7.892], [1.536, 10.365, 9.297], [8.781, 2.547, 7.853], [0.401, 8.5, 12.579], [2.338, 4.51, 11.853], [5.587, 1.819, 15.314], [6.267, 1.879, 17.985], [0.452, 0.403, 5.725], [0.218, 3.028, 11.774], [10.4, 6.648, 6.282], [6.131, 1.59, 6.406], [0.549, 5.053, 10.139], [10.03, 10.031, 14.51], [1.228, 3.154, 5.33], [0.712, 4.537, 11.676], [7.602, 1.926, 6.965], [0.953, 1.858, 6.291], [10.516, 7.596, 10.192], [5.069, 4.354, 5.774], [8.648, 5.944, 9.662], [5.515, 0.42, 10.216], [7.579, 2.18, 11.537], [2.431, 1.623, 6.901], [10.278, 2.245, 7.345], [0.778, 1.549, 11.443], [8.556, 1.239, 10.644], [3.51, 1.493, 8.093], [5.62, 2.829, 5.454], [5.017, 1.381, 7.559], [0.117, 8.575, 14.171], [6.681, 3.576, 11.209], [8.871, 6.285, 5.795], [3.228, 5.685, 11.147], [0.905, 1.253, 9.841], [7.275, 6.494, 6.136], [7.073, 4.522, 12.462], [1.107, 8.108, 11.224], [2.263, 4.556, 7.391], [8.531, 4.134, 7.721], [8.088, 10.341, 10.082], [10.399, 9.663, 6.658], [6.222, 5.468, 5.382], [3.064, 0.186, 8.902], [2.362, 7.08, 11.462], [7.186, 9.444, 6.717], [9.393, 1.774, 17.656], [4.4, 10.675, 23.618], [4.365, 7.201, 19.98], [9.865, 8.248, 19.518], [9.636, 3.029, 21.616], [7.896, 8.235, 23.572], [7.902, 10.678, 23.62], [6.147, 4.276, 23.2], [6.232, 3.225, 19.527], [7.899, 1.618, 22.095], [3.714, 9.324, 18.312], [7.932, 1.883, 19.975], [4.397, 2.982, 23.567], [0.602, 0.575, 18.26], [4.402, 6.863, 22.094], [9.649, 0.499, 21.806], [2.574, 1.598, 18.228], [4.396, 5.426, 23.626], [1.09, 9.478, 19.462], [2.642, 3.022, 21.615], [0.902, 5.422, 23.63], [9.644, 8.276, 21.614], [6.151, 0.5, 21.803], [7.974, 4.546, 19.866], [7.886, 7.354, 19.845], [4.428, 8.495, 15.587], [2.665, 3.282, 19.343], [7.47, 9.398, 16.532], [4.703, 5.923, 15.02], [6.152, 9.528, 23.192], [6.145, 3.026, 21.612], [6.022, 8.147, 19.403], [7.897, 5.427, 23.63], [9.541, 3.137, 19.463], [8.941, 3.47, 14.685], [0.892, 2.98, 23.57], [9.646, 4.277, 23.204], [7.722, 0.353, 17.727], [6.151, 5.747, 21.81], [4.493, 1.786, 19.969], [7.899, 6.866, 22.1], [2.234, 7.184, 17.632], [4.478, 4.239, 19.316], [2.653, 9.524, 23.193], [0.903, 6.86, 22.097], [7.861, 3.431, 16.322], [7.239, 1.482, 15.596], [2.658, 8.272, 21.608], [7.892, 2.984, 23.573], [4.406, 8.233, 23.566], [9.65, 5.75, 21.818], [2.574, 8.088, 19.493], [4.399, 1.614, 22.092], [0.888, 5.495, 17.622], [0.95, 6.973, 20.003], [4.608, 9.469, 12.599], [0.658, 1.792, 19.938], [0.907, 8.231, 23.564], [9.274, 9.924, 18.667], [2.65, 5.744, 21.807], [9.65, 9.529, 23.198], [6.188, 10.019, 18.922], [5.715, 3.443, 15.683], [0.9, 10.671, 23.623], [8.0, 5.836, 18.258], [4.474, 0.72, 18.218], [6.214, 6.949, 17.783], [2.647, 0.496, 21.804], [0.898, 1.612, 22.097], [2.648, 4.276, 23.2], [6.638, 4.374, 17.798], [6.152, 8.275, 21.608], [7.885, 5.597, 15.881], [9.57, 5.44, 14.526], [1.391, 10.14, 16.759], [9.757, 6.911, 18.019], [3.881, 7.577, 13.585], [2.687, 8.767, 16.369], [0.598, 5.276, 15.753], [5.14, 1.904, 13.789], [4.658, 5.126, 17.031], [6.675, 7.672, 15.534], [1.676, 8.195, 14.711], [9.315, 4.304, 17.681], [5.236, 4.325, 13.482], [8.629, 0.92, 13.784], [9.483, 7.456, 14.592], [0.822, 4.266, 19.349], [5.129, 3.174, 11.468], [9.773, 0.828, 11.728], [4.291, 1.095, 11.852], [2.63, 4.415, 17.582], [2.109, 1.196, 12.203]]}, "notes_on_the_results": {"known_limit": "Where our DFT code holds a lanthanide's 4f shell in the core, it uses pslibrary's PAW files with an added f projector. That projector was set by agreement with VASP, so a repeat in VASP isn't wholly independent. "}, "run_times": ["melt and quench of 2 cells with the learned potential PET-MAD, 64 runs (165 atoms): 2,145 to 5,283 s each on 4 vCPUs (AMD EPYC, Intel Xeon).", "r²SCAN relaxation in our DFT code, 126 runs (165 atoms): 118 to 1,327 s each on 16 vCPUs (AMD EPYC, Intel Xeon).", "HSE06 single point in our DFT code, 4 runs (165 atoms): 868 to 1,175 s each on 16 vCPUs (AMD EPYC, Intel Xeon)."]}